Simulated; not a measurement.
{"formula": "V12Ge3Si", "space_group": "Pmmm", "property": "electric field gradients and quadrupole couplings", "method": {"name": "r²SCAN", "program": "dft", "known_error": "In our tests on 74 crystals, none a known magnet or with a U, 83 quadrupole couplings lay typically 10% from the measured ones, but small ones can be far off, and in four salts with nearly degenerate d orbitals Fe's Mössbauer splittings were mostly 1.6 to 3 times too large."}, "notes": ["The gradients are for atoms at rest. Vzz is the tensor's principal value of largest size. A coupling is the size of eQVzz/h, for the isotope's tabulated quadrupole moment Q (Stone, IAEA, INDC(NDS)-0833, 2021). A site's number counts its element's sites in the structure's order.", "The gradients are those of the magnetic state, whose order, uneven filling of the orbitals or slight distortion can give a site a gradient or an asymmetry that the structure's symmetry forbids. Where it makes a site's atoms differ, the largest is given. An NQR line leaves out the hyperfine field of that order, which would split it."], "caution": "Some of these results are doubtful; see the notes after them.", "values": {"sites": {"V1": {"Vzz_1e21_V_per_m2": 1.28, "asymmetry": 0.6, "Vzz_axis": "along a (towards a neighbouring V)", "isotope": "51V", "quadrupole_coupling_size_MHz": 1.6, "highest_NQR_line_MHz": 0.331}, "V2": {"Vzz_1e21_V_per_m2": 1.78, "asymmetry": 0.79, "Vzz_axis": "along a (towards a neighbouring V)", "isotope": "51V", "quadrupole_coupling_size_MHz": 2.24, "highest_NQR_line_MHz": 0.448}, "V3": {"Vzz_1e21_V_per_m2": 0.75, "asymmetry": 0.11, "Vzz_axis": "along c (towards a neighbouring V)", "isotope": "51V", "quadrupole_coupling_size_MHz": 0.949, "highest_NQR_line_MHz": 0.203}, "V4": {"Vzz_1e21_V_per_m2": 2.19, "asymmetry": 0.92, "Vzz_axis": "along c (towards a neighbouring V)", "isotope": "51V", "quadrupole_coupling_size_MHz": 2.75, "highest_NQR_line_MHz": 0.536}, "V5": {"Vzz_1e21_V_per_m2": 1.48, "asymmetry": 0.69, "Vzz_axis": "along b (towards a neighbouring V)", "isotope": "51V", "quadrupole_coupling_size_MHz": 1.86, "highest_NQR_line_MHz": 0.379}, "Ge1": {"Vzz_1e21_V_per_m2": 1.03, "asymmetry": 0.4, "isotope": "73Ge", "quadrupole_coupling_size_MHz": 4.87, "highest_NQR_line_MHz": 0.802}, "Ge2": {"Vzz_1e21_V_per_m2": -0.04}, "Si": {"Vzz_1e21_V_per_m2": -0.43, "asymmetry": 0.37}}}, "structure": {"cell": {"a": 4.72, "b": 4.72, "c": 9.445}, "sites": [["V", "2i", 0.2485, 0, 0], ["V", "2j", 0.2573, 0, 0.5], ["V", "2r", 0, 0.5, 0.1247], ["V", "2r", 0, 0.5, 0.378], ["V", "4v", 0.5, 0.2534, 0.2539], ["Ge", "1f", 0.5, 0.5, 0], ["Ge", "2q", 0, 0, 0.2504], ["Si", "1h", 0.5, 0.5, 0.5]], "relaxed_in": "r²SCAN", "starting_structure": "a calculated one from the Alexandria database"}, "ground_state": {"method": "r²SCAN", "program": "dft", "energy_above_hull_meV_per_atom": 0, "magnetic_order": "ferromagnetic", "kind_of_order_is_decided_in_this_method": false}, "notes_on_the_results": {"notes": ["By Löwdin's projections, V2's d orbitals hold 4.05 electrons, and dxy + dx²−y² − (dxz + dyz)/2 − dz² is −0.12, with z along the axis of Vzz; V4's d orbitals hold 4.06 electrons, and dxy + dx²−y² − (dxz + dyz)/2 − dz² is −0.13, with z along the axis of Vzz; V5's d orbitals hold 4.05 electrons, and dxy + dx²−y² − (dxz + dyz)/2 − dz² is −0.11, with z along the axis of Vzz. These counts move charge from anions to cations, so they compare only between sites with like neighbours, and to about 0.03 electron. A positive imbalance makes Vzz more positive, but uneven p orbitals, which aren't counted, often outweigh it.", "At Ge1, Ge2 and Si, a coarser mesh of k-points may change the gradient by up to a quarter, or by 0.04 × 10²¹ V/m² where it is small.", "At Ge2 the asymmetry comes out as 0.04, and 73Ge's coupling and highest NQR line as 0.169 and 0.028 MHz. Only Vzz is given as a value, and it shows only that the gradient is near zero, since in a metal so small a one may be mostly the k-mesh's noise.", "Where the asymmetry is near 1, Vzz's sign and axis say little.", "The remaining notes are on the crystal's structure and ground state.", "The magnetic order is undecided, since the lowest states are too close to rank with confidence. DFT often gives a metal weak moments that the real one lacks, so this one's may not be real."]}, "run_times": {"this_property": ["r²SCAN single point with electric field gradients, 2 runs (16 atoms, spin-polarised): 56 s (448 k-points) and 2.3 min (900 k-points) on 16 vCPUs (AMD EPYC).", "r²SCAN single point (16 atoms, 448 k-points, spin-polarised): 90 s on 16 vCPUs (AMD EPYC).", "Together these used 75 vCPU-minutes."]}}